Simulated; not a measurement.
{"formula": "Pt7AlSn2", "space_group": "I4/mmm", "property": "Mössbauer parameters", "of": {"nucleus": "119Sn"}, "method": {"name": "r²SCAN", "program": "dft", "known_error": "In our tests its isomer shifts missed 27 measured ones by 0.12 mm/s on average, and its splittings were typically a quarter off, and too large for tin(II)."}, "notes": ["The parameters are for atoms at rest. Velocities are for the γ ray of 23.87 keV. The splitting has the sign of eQVzz, for the excited level's tabulated quadrupole moment Q of −132 mb (Stone, IAEA, INDC(NDS)-0833, 2021).", "The isomer shift is against CaSnO₃ or SnO₂, from the density at the nucleus by a straight line that is fitted to the measured shifts of 27 sites. How well it ranks similar crystals hasn't been tested.", "Spin–orbit coupling is left out, which can move the gradients at and beside Pt and Sn. In our tests it moved some heavy elements' by next to nothing, and Bi's in Bi₂Se₃ by over half."], "values": {"sites": {"Sn": {"isomer_shift_mm_per_s": 1.41, "quadrupole_splitting_mm_per_s": 0.64, "Vzz_1e21_V_per_m2": -7.78, "asymmetry": 0, "Vzz_axis": "along c"}}}, "structure": {"cell": {"a": 3.939, "c": 22.568}, "sites": [["Pt", "2a", 0, 0, 0], ["Pt", "4d", 0, 0.5, 0.25], ["Pt", "8g", 0, 0.5, 0.0842], ["Al", "2b", 0, 0, 0.5], ["Sn", "4e", 0, 0, 0.1678]], "relaxed_in": "r²SCAN", "starting_structure": "a guess, made by putting other elements into a known structure and scaling its cell"}, "ground_state": {"method": "r²SCAN", "program": "dft", "energy_above_hull_meV_per_atom": 66, "magnetic_order": "none"}, "notes_on_the_results": {"notes": ["By Löwdin's projections, Sn's valence shell holds 1.41 s and 2.69 p electrons, of which the p orbital along the axis of Vzz holds 0.98 electrons, and the two across it 0.86 each on average. These counts move charge from anions to cations, so they compare only between sites with like neighbours, and to about 0.03 electron. In our tests an imbalance of under 0.2 electron followed the gradient poorly. In a few test crystals an s electron was worth about +3.6 mm/s of shift, and a p electron −0.4."]}, "run_times": {"this_property": ["r²SCAN single point with electric field gradients (10 atoms, 2,304 k-points): 14 s on 16 vCPUs (AMD EPYC).", "r²SCAN single point with electric field gradients (10 atoms, 1,024 k-points): 28 s on 4 vCPUs (AMD EPYC).", "r²SCAN single point (10 atoms, 675 k-points): 25 s on 4 vCPUs (AMD EPYC).", "Together these used 7.3 vCPU-minutes."]}}